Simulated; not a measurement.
{"formula": "InGa2PaCl8", "space_group": "P2/m", "property": "one free layer's structure and bands, and the energy to peel it off the crystal", "method": {"name": "r²SCAN+rVV10, with HSE06 for the gap that is marked so", "program": "dft", "known_error": "In our tests its exfoliation energies lay within the wide scatter of measurements for three crystals and 35% under the one measurement for a fourth, the gaps of 11 monolayers were on average a fifth narrower than tunnelling spectra give on a substrate (which itself narrows them), and the ionisation energies of three dichalcogenides were within 0.15 eV of the usual values on a substrate, so that with the narrow gaps their affinities came out 0.4 to 0.6 eV too large, while wide-gap BN's ionisation energy was 1.5 eV too small. Those tests were all without HSE06."}, "notes": ["The layer's other figures leave out spin–orbit coupling.", "The shortest contact between the crystal's layers is Cl–Cl.", "The layer was relaxed with about 14 Å of vacuum between its images, keeping its symmetry, and wasn't tested for distortions or unstable vibrations. Its cell is converged to about 0.3% by its stress, with any steps made between relaxations in fixed cells.", "The space group and the ground state are the bulk crystal's, as are the sizes of the errors in the later notes, though their warnings about the method hold for the layer too.", "The remaining notes are on the crystal's structure and ground state.", "Few compounds of Pa have been made, so a missing competing phase is likelier than usual.", "Where empty 5f levels set the gap, that in r²SCAN+rVV10 can be far narrower than a hybrid functional's, and we haven't tested it against measurement.", "With spin–orbit coupling a gap in r²SCAN+rVV10 is usually too narrow, so it needn't be nearer the real one than the gap without."], "caution": "Some of these results are doubtful; see the notes after them.", "values": {"exfoliation_energy_meV_per_Å2": 9.7, "exfoliation_energy_meV_per_atom": 57, "layer_band_gap_eV": 1.24, "layer_gap_is_direct": true, "layer_valence_top_at": "Γ", "layer_conduction_bottom_at": "Γ", "layer_band_gap_hse06_eV": 2.24, "layer_band_gap_with_spin_orbit_eV": 1.09, "layer_ionisation_energy_eV": 6.46, "layer_electron_affinity_eV": 5.22, "layer_magnetic_order": "none", "layer_thickness_between_outermost_nuclei_Å": 3.07, "layer_strain_when_freed_percent": {"least": -3.3, "greatest": 4.8}, "layer_spacing_in_the_crystal_Å": 5.22, "shortest_contact_between_layers_Å": 3.41}, "structure": {"free_layer": {"layer_group_in_its_standard_setting": "p2/m11", "cell": {"a": 8.11, "b": 8.865, "gamma": 90.0}, "columns": ["element", "x", "y", "height_Å"], "atoms": [["In", 0.0, 0.5, 0.0], ["Ga", 0.5, 0.282, 0.0], ["Ga", 0.5, 0.718, 0.0], ["Pa", 0.0, 0.0, 0.0], ["Cl", 0.2468, 0.0, -1.536], ["Cl", 0.8617, 0.2084, -1.399], ["Cl", 0.8617, 0.7916, -1.399], ["Cl", 0.3491, 0.5, -1.22], ["Cl", 0.6509, 0.5, 1.22], ["Cl", 0.1383, 0.2084, 1.399], ["Cl", 0.1383, 0.7916, 1.399], ["Cl", 0.7532, 0.0, 1.536]], "relaxed_in": "r²SCAN+rVV10"}, "bulk_crystal": {"cell": {"a": 7.221, "b": 9.172, "c": 5.897, "beta": 108.47}, "sites": [["In", "1a", 0, 0, 0], ["Ga", "2l", 0.5, 0.2104, 0.5], ["Pa", "1b", 0, 0.5, 0], ["Cl", "2m", 0.2656, 0, 0.5338], ["Cl", "2n", 0.2127, 0.5, 0.4319], ["Cl", "4o", 0.2238, 0.2938, 0.9422]], "relaxed_in": "r²SCAN+rVV10", "starting_structure": "a calculated one from the Alexandria database"}}, "ground_state": {"method": "r²SCAN+rVV10", "program": "dft", "energy_above_hull_meV_per_atom": 135, "magnetic_order": "none"}, "notes_on_the_results": {"notes": ["The layer changes its shape when it's freed, with atoms moving by up to 0.5 Å.", "Where the edges lie is less sure than the gap, since other valleys may come close.", "In HSE06, by the DFT code, at the same positions and without spin–orbit coupling, the layer's gap is 2.24 eV, direct or nearly so. The crystal's gap in HSE06 is 2.16 eV.", "In the DFT code's r²SCAN+rVV10, the layer's gap is 1.09 eV with spin–orbit coupling and 1.24 eV without.", "The remaining notes are on the crystal's structure and ground state.", "The crystal's relaxation moved far from the starting structure."]}, "run_times": {"this_property": ["r²SCAN+rVV10 single point, 13 runs (12 atoms): from 10 s (54 k-points) to 35 s (8 k-points, cell with vacuum) on 4 vCPUs (Intel Xeon), summing to 4.1 min.", "r²SCAN+rVV10 single point, 6 runs (12 atoms, 54 k-points): 4 to 13 s each on 16 vCPUs, summing to 53 s.", "r²SCAN+rVV10 relaxation in a fixed cell, 6 runs (12 atoms, 9 k-points, cell with vacuum): from 15 s (6 steps) to 29 s (5 steps) on 16 vCPUs, summing to 2.0 min.", "r²SCAN+rVV10 single point with band energies, 4 runs (12 atoms, cell with vacuum): from 20 s (9 k-points, bands at 28 k-points) to 30 s (9 k-points, bands at 30 k-points) on 16 vCPUs (Intel Xeon), summing to 98 s.", "HSE06 single point with band energies (12 atoms, 4 k-points, bands at 7 k-points, cell with vacuum): 9.1 min on 32 vCPUs (Intel Xeon).", "HSE06 single point with band energies (12 atoms, 40 k-points, bands at 2 k-points): 5.1 min on 16 vCPUs (Intel Xeon).", "r²SCAN+rVV10+SOC single point with band energies, 2 runs (12 atoms, 8 k-points, cell with vacuum): 44 s (with a search for the band edges over many further k-points) and 45 s (bands at 11 k-points) on 16 vCPUs (Intel Xeon).", "Together these used 8.1 vCPU-hours."]}}